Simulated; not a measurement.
{"formula": "Mg7Si4O14(OH)2", "space_group": "C2", "property": "relaxed structure and ground state", "method": {"name": "rVV10", "program": "VASP 6.6.1", "in_general": "The crystal is relaxed with density functional theory in VASP, a plane-wave PAW code, using rVV10, a nonlocal van der Waals functional, with spin. DFT starts from a learned potential's guess (PET-MAD or PET-OMat) where that lies near the starting structure, and from the starting structure too where the guess goes far. A few collinear magnetic orders are tried wherever a moment survives, and the relaxation keeps the starting symmetry unless such an order lowers it. All this is at 0 K, for perfectly ordered crystals, without zero-point energy, spin–orbit coupling or a Hubbard U. VASP gives the energies, forces and stresses, and our own optimiser moves the atoms and the cell, with the stress corrected for the finite cutoff.", "caveats": ["Real hydrous wadsleyite has its Mg vacancies mostly on one site, at random, with H on the O beside them. This is an ordered model of it."]}, "values": {"volume_Å3_per_atom": 9.59, "density_g_per_cm3": 3.23, "formation_energy_eV_per_atom": -2.762, "band_gap_eV": 4.21, "least_direct_gap_eV": 4.21, "magnetic_order": "none"}, "structure": {"cell": {"a": 10.304, "b": 11.729, "c": 5.724, "beta": 126.45}, "sites": [["Mg", "2a", 0, 0, 0], ["Mg", "2a", 0, 0.2683, 0], ["Mg", "2b", 0, -0.0089, 0.5], ["Mg", "4c", 0.2206, 0.634, 0.9802], ["Mg", "4c", 0.2266, 0.3778, -0.0538], ["H", "4c", 0.067, 0.1685, 0.4118], ["Si", "4c", 0.1372, 0.5048, 0.382], ["Si", "4c", 0.1345, 0.7609, 0.3896], ["O", "4c", 0.011, 0.3997, 0.2524], ["O", "4c", 0.0045, 0.8687, 0.253], ["O", "4c", 0.0185, 0.1284, 0.7681], ["O", "4c", 0.0341, 0.6326, 0.2869], ["O", "4c", 0.2489, 0.5068, 0.2591], ["O", "4c", 0.2513, 0.5087, 0.7444], ["O", "4c", 0.2426, 0.7538, 0.2665], ["O", "4c", 0.2479, 0.7595, 0.7513]], "relaxed_in": "rVV10", "starting_structure": "a guess, made by putting two H in place of one Mg in eight in wadsleyite from the Crystallography Open Database", "before_relaxation": {"space_group": "C2", "cell": {"a": 10.033, "b": 11.438, "c": 5.7, "beta": 124.62}, "sites": [["Mg", "2a", 0, 0, 0], ["Mg", "2a", 0, 0.245, 0], ["Mg", "2b", 0, 0, 0.5], ["Mg", "4c", 0.2203, 0.6225, 0.9703], ["Mg", "4c", 0.25, 0.3725, 0], ["H", "4c", 0.0591, 0.1629, 0.3849], ["Si", "4c", 0.1331, 0.4923, 0.3831], ["Si", "4c", 0.1331, 0.7527, 0.3831], ["O", "4c", 0.0054, 0.3827, 0.2554], ["O", "4c", 0.0054, 0.8623, 0.2554], ["O", "4c", 0.0331, 0.1225, 0.7831], ["O", "4c", 0.0331, 0.6225, 0.2831], ["O", "4c", 0.2425, 0.4951, 0.2538], ["O", "4c", 0.2425, 0.4951, 0.7312], ["O", "4c", 0.2425, 0.7499, 0.2538], ["O", "4c", 0.2425, 0.7499, 0.7312]]}}, "notes_on_the_results": {"notes": ["Relaxed Mg₇Si₄O₁₄(OH)₂: space group C2, 29 atoms in the primitive cell, 9.59 Å³ per atom, 3.23 g/cm³", "Neighbours: Mg1 and Mg3 have 6 O at 2.03 to 2.15 Å [MgO₆ octahedron, angles 83 to 98°]. Mg2, Mg4 and Mg5 have 6 O at 2.01 to 2.31 Å [MgO₆ octahedron, uneven bonds, angles 79 to 109°]. H has 1 O at 0.99 Å, and faces 1 O at 1.99 Å (O–H···O 169°). Si1 and Si2 have 4 O at 1.62 to 1.73 Å [SiO₄ tetrahedron, angles 102 to 114°]. O1 and O7 have 1 Si at 1.62 to 1.64 Å and 2 Mg at 2.01 to 2.07 Å. O2, O5, O6 and O8 have 1 Si at 1.66 to 1.67 Å and 3 Mg at 2.03 to 2.31 Å. O3 has 1 H at 0.99 Å and 4 Mg at 2.09 to 2.19 Å. O4 has 2 Si at 1.72 and 1.73 Å (121° apart) and 1 Mg at 2.11 Å. The shortest Mg–Mg distance is 2.84 Å, Si–Si 3.01 Å and Mg–Si 3.16 Å.", "DFT ends in this structure both from the starting structure and from a learned potential's guess.", "Formation energy: −2.762 eV per atom, from hcp Mg (space group P6_3/mmc), H₂ molecules, Si (space group Fd-3m) and O₂ molecules.", "Magnetism: no moments survive from a start with parallel spins.", "Band gap (rVV10): 4.21 eV, direct, at Γ."]}, "run_times": {"this_calculation": ["The learned potential PET-MAD, first guess at the structure, which DFT may not use (29 atoms): 25 s on 4 vCPUs (AMD EPYC).", "VASP, rVV10 single point, 3 runs (29 atoms): from 63 s (24 k-points, spin-polarised, light settings) to 2.7 min (72 k-points) on 32 vCPUs (AMD EPYC), summing to 5.5 min.", "The learned potential PET-OMat, finite-difference Hessian to precondition DFT's relaxation, 2 runs (29 atoms): 26 to 27 s each on 4 vCPUs (AMD EPYC).", "VASP, rVV10 relaxation, 2 runs (29 atoms): 2.8 min (24 k-points, 3 steps) and 5.2 min (12 k-points, 7 steps) on 32 vCPUs.", "VASP, rVV10 single point with band energies (29 atoms, 36 k-points, bands at 88 k-points): 4.3 min on 32 vCPUs (AMD EPYC).", "Together these used 9.6 vCPU-hours."]}}